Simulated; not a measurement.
{"formula": "Mn2CoAu", "space_group": "P4/mmm", "property": "optical response and colour of a metal", "method": {"name": "r²SCAN", "program": "dft", "known_error": "In our tests on 21 metals, its reflectance near 633 nm missed the measured one by 4 percentage points in the median, but by 19 to 28 in copper, TiN and AuAl₂, and in an earlier test by 38 in VN."}, "notes": ["The spectrum is that of independent particles, without local fields or spin–orbit coupling. The free electrons' damping isn't calculated, but taken as 0.1 eV. The transitions between bands are smeared by 0.1 eV, and their lifetimes, which would smooth peaks and dips, are left out.", "A reflectance is a flat surface's at normal incidence, and the colour is that of its mirror reflection in daylight. They and ε are means over polarisations. The film is free-standing and has that mean ε, and the sunlight is AM1.5G. The sphere is far smaller than the wavelength, and a value for a range is a mean over photon energy. The dip is the lowest clear local minimum from 390 to 750 nm, and its place is only rough.", "r²SCAN puts the filled d bands of Au too high, so any transitions from them begin too low, in a true metal by some tenths of an eV. These are the figures of the magnetic order that is given, and can change much with that order. The plasma energy and colour can be far off if the moments are false.", "The lowest plasmon is taken as the first energy at which ε₁ rises through zero with an ε₂ under 2, or under 5 if that zero is sharp. The strongest peak of energy loss can lie far higher. Over 8 eV ε₁ often grazes zero, so the plasmon can be many eV wide, and another zero could have counted. Its energy hasn't been tested against measurement.", "The remaining notes are on the crystal's structure and ground state.", "r²SCAN puts the magnetic metals Cr, Fe and Co too low in energy beside many of their compounds, so one that has been made can seem unstable, most of all where that element is among its competing phases.", "r²SCAN can give a metal moments that are too large, or that the real one lacks, and can choose the wrong order.", "r²SCAN's large moments on Mn made several metals' volumes over 5% too large in our tests."], "values": {"unscreened_plasma_energy_of_free_electrons_eV": 4.0, "least_unscreened_plasma_energy_over_polarisations_eV": 1.9, "polarisation_of_plasmon_and_onset": "across c", "lowest_plasmon_eV": 12.51, "interband_onset_eV": null, "reflectance_percent": {"450 nm": 49, "550 nm": 54, "633 nm": 51, "650 nm": 52}, "permittivity_at_633_nm": {"ε1": 2.4, "ε2": 17}, "dip_in_reflectance": {"wavelength_nm": 460, "reflectance_percent": 49}, "interband_ε2": {"0.5 eV": 30, "0.75 eV": 47, "1 eV": 45, "1.25 eV": 30, "1.5 eV": 26, "2 eV": 17, "3 eV": 18, "5 eV": 5.2}, "colour_CIELAB": {"L*": 78, "a*": -3, "b*": 3, "C*": 4}, "sunlight_absorbed_by_an_opaque_piece_percent": 42, "daylight_through_a_10_nm_film_percent": 23, "width_of_hyperbolic_range_eV": 0.15, "absorption_of_a_small_sphere_in_water_um2_per_um3": {"400 to 700 nm": 14, "700 to 1350 nm": 5.5}, "mean_interband_ε2_from_800_to_2500_nm": 38}, "structure": {"cell": {"a": 3.096, "c": 5.945}, "sites": [["Mn", "2g", 0, 0, 0.2254], ["Co", "1c", 0.5, 0.5, 0], ["Au", "1d", 0.5, 0.5, 0.5]], "relaxed_in": "r²SCAN", "starting_structure": "a calculated one from the Alexandria database"}, "ground_state": {"method": "r²SCAN", "program": "dft", "energy_above_hull_meV_per_atom": 14, "magnetic_order": "antiferromagnetic"}, "notes_on_the_results": {"notes": ["The free electrons' plasma energy is 4.00 eV (4.7 across c and 1.9 along c). The plasmon is given for light polarised across c, where the crystal conducts best. That polarisation's ε₁ first rises through zero at 1.46 eV, but with an ε₂ of 20 that is too damped to count as a plasmon. The lowest zero that is sharp, or has little loss, is the plasmon at 12.51 eV.", "Up to 8 eV, the mean ε₂ of the transitions between bands has a local peak of 48 at 0.8 eV. For light polarised across c, the ε₂ of the transitions between bands is already over 1 at 0.3 eV, the lowest energy that is looked at, so no onset is given. A clear window, in which it stays under 1 just above the plasmon, is looked for only where the plasmon lies under 5 eV.", "At 633 nm, by axis, ε is 6.6 + 17i across c and −6.1 + 17i along c. Depending on the polarisation, it reflects 47% across c and 59% along c, a contrast of 12 points.", "The absorption of a small sphere of it in water has no strong, clear peak between 0.5 and 5 eV, but rises to 97 μm² per μm³ by 5 eV. The sphere's plasmon needs ε₁ near −3.5 and a small ε₂.", "From 0.3 eV, the lowest energy that is looked at, to 0.45 eV the crystal is hyperbolic: ε₁ is negative for one polarisation and positive for another, and in both larger in size than ε₂. The loss matters least at 0.33 eV, where ε is −144 + 74i across c and 34 + 16i along c. Its upper end is set by the negative ε₁, and just beyond it ε is −47 + 51i across c."]}, "run_times": {"this_property": ["r²SCAN single point with independent-particle optics (8 atoms, 1,936 k-points, 484-point k-mesh for the optics, 135 bands, k·p interpolation between the k-points, spin-polarised): 72 s on 16 vCPUs (AMD EPYC)."]}}